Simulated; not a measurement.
{"formula": "V4Co5Sb5", "space_group": "I-4", "property": "refractive index and optical absorption", "method": {"name": "r²SCAN by independent particles, moved to HSE06's gap, without excitons, local fields, phonons or spin–orbit coupling", "program": "dft", "known_error": "In our tests on 54 crystals with direct gaps over 1.2 eV, it missed the refractive index measured below the gap by 3% on average, while Abbe numbers were about a quarter too high, and absorption near the edge was often only half the measured."}, "notes": ["If p, d or f levels of Sb form a band edge, spin–orbit coupling mixes them, which can brighten a weak or forbidden transition, though not one that parity forbids.", "The onsets share the error of HSE06's gap. In our tests on eight compounds of Cr, Fe, Co or Ni without moments, HSE06's gap was always wider than the measured one, by 0.5 to 2.3 eV, about as much as it lay above plain r²SCAN's.", "Coordinates of k are in the reciprocal axes of the conventional cell."], "caution": "The crystal's structure or ground state is in some doubt; see the notes after the results.", "structure": {"cell": {"a": 9.026, "c": 5.747}, "sites": [["V", "8g", 0.0972, 0.2005, 0.2585], ["Co", "2a", 0, 0, 0], ["Co", "8g", 0.1072, 0.7149, 0.473], ["Sb", "2c", 0, 0.5, 0.25], ["Sb", "8g", 0.0885, 0.2169, 0.7608]], "relaxed_in": "r²SCAN", "starting_structure": "a calculated one from the Open Quantum Materials Database"}, "values": {"refractive_index_at_long_wavelengths": 4.48, "electronic_permittivity": 20.1, "refractive_index_at_589_nm": 6.58, "refractive_index_at_589_nm_by_polarisation": {"across c": 6.42, "along c": 6.91}, "birefringence_at_long_wavelengths": 0.008, "birefringence_at_589_nm": 0.498, "abbe_number": null, "onset_of_direct_absorption_at_1_per_μm_eV": 1.72, "onset_above_band_gap_eV": 0.38, "onset_of_direct_absorption_at_10_per_μm_eV": 1.82, "direct_absorption_at_589_nm_per_μm": 50, "efficiency_of_an_ideal_solar_cell_0.5_μm_thick_by_direct_absorption_percent": 20.6}, "ground_state": {"method": "r²SCAN", "program": "dft", "energy_above_hull_meV_per_atom": 0, "magnetic_order": "none"}, "notes_on_the_results": {"notes": ["Every transition is moved up by 0.59 eV, which makes the least direct gap 1.72 eV, as in HSE06. The band gap in HSE06 is 1.34 eV, and without phonons nothing is absorbed between the two.", "The transition across r²SCAN's least direct gap, at the zone-boundary point k = (0.5, 0, 0.5), is weak: its Kane energy 2|p|²/m is 0.02 eV, as a mean over polarisations (0.02 across c and 0.01 along c). The first transition at that point whose mean Kane energy is 1 eV or more lies 2.26 eV higher.", "The polarisations' onsets lie close together: their spread, from where one reaches 1 per μm to where all do, is 0.02 eV.", "Up to 9 eV, the mean ε₂, smoothed, has peaks of 36 at 2.3 eV and 9.2 at 6.1 eV.", "Light of 589 nm lies above the direct gap, so the index there is the real part of a complex one, which we haven't tested and which can change fast with the wavelength. The mean index doesn't rise from 656 nm to 486, where it is 6.82 and 4.80, so it has no Abbe number.", "Sunlight (AM1.5G) offers 35.0 mA/cm² above the band gap of 1.34 eV, of which a film 500 nm thick on a mirror, with no reflection at its front, absorbs 21.7 by direct transitions. With only the radiative loss of a perfect absorber with that gap, a film's efficiency would be 20.6%. With so indirect a gap a real film also absorbs with a phonon's help, as silicon does, and could be far more efficient.", "The remaining notes are on the crystal's structure and ground state.", "Without spin–orbit coupling, a narrow gap in r²SCAN of a compound of Sb, Te, Hg or Tl can be too wide as well as too narrow."]}, "run_times": {"this_property": ["HSE06 single point with band energies (14 atoms, 81 k-points, bands at 5 k-points): 2.8 min on 16 vCPUs (AMD EPYC).", "r²SCAN single point with independent-particle optics, 2 runs (14 atoms, 160 k-points): 83 s (1 k-point for the optics, 65 empty bands) and 16 min (93 empty bands) on 4 vCPUs (AMD EPYC).", "Together these used 1.9 vCPU-hours."]}}